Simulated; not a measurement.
{"formula": "CuInGa4Te8", "space_group": "P-42m", "property": "lattice thermal conductivity", "of": {"temperature_K": 300}, "method": {"name": "the phonons' Boltzmann equation with three-phonon, four-phonon and isotope scattering, and wave-like tunnelling between branches, on forces from r²SCAN+rVV10", "program": "The DFT code, phono3py 4.13 and FourPhonon 1.3, with our own scripts for the force constants", "known_error": "In our test of r²SCAN near 300 K on 44 crystals that are bonded in three dimensions, it lay typically 13% above single crystals' measured values and 50% above polycrystals', and one in ten was off by a factor of 2."}, "notes": ["In and Ga are ordered here on sites with like surroundings, over which a real sample may mix them at random. The conductivity is the ordered model's. Scattering by disorder is left out, so the disordered alloy's may be several times lower, above all where it mixes unlike masses.", "The conductivity is a mean over directions, for the perfect lattice as it is at 0 K, whether or not that survives to this temperature.", "The force constants were fitted to the forces in 100 randomly displaced supercells, with Born charges found by perturbation theory with r²SCAN.", "The strongest bonds set the cubic forces' share, which says little of a loosely held atom.", "The carriers' medians are weighted by the heat that each mode carries, and that of the free path needn't be the product of the other two. These medians follow whichever modes still carry the heat, so more scattering can raise them.", "Branches are counted from the lowest at each wavevector.", "The phonons' mesh has 605 wavevectors, and a listed mode's share of the heat is that of all its equivalent wavevectors together. The modes nearest Γ also stand for the longer waves that the mesh misses, so their shares, and those of the lowest frequencies, depend on the mesh.", "Tunnelling between branches is in the conductivity, and is left out of the shares of the heat and of the medians.", "An element's sites are numbered in the order in which the structure lists them.", "Wavevectors q are in the reciprocal axes of the conventional cell.", "The values leave out spin–orbit coupling.", "The remaining notes are on the crystal's structure and ground state.", "r²SCAN+rVV10 puts Cu's and Ag's filled d levels too high, so such a compound's gap is typically 0.6 to 1.1 eV too narrow, and can close.", "With spin–orbit coupling a gap in r²SCAN+rVV10 is usually too narrow, so it needn't be nearer the real one than the gap without."], "values": {"conductivity_W_per_m_K": 4.4, "conductivity_by_axis_W_per_m_K": {"a": 4.9, "b": 4.9, "c": 3.3}, "isotopically_pure_conductivity_W_per_m_K": 4.4, "conductivity_in_100_nm_grains_W_per_m_K": 2.6, "conductivity_by_axis_within_one_100_nm_grain_W_per_m_K": {"a": 3.0, "b": 3.0, "c": 1.7}, "frequency_below_which_heat_is_carried_in_100_nm_grains_cm-1": {"50%": 39, "90%": 71}, "percent_of_heat_by_the_lowest_three_branches_in_100_nm_grains": 50, "lattice_thermal_diffusivity_mm2_per_s": 3.3, "isochoric_heat_capacity_MJ_per_m3_K": 1.31, "heat_carriers": {"median_free_path_nm": 64, "median_speed_km_per_s": 1.6, "median_lifetime_ps": 38, "percent_of_heat_capacity_that_carries_half_the_heat": 1.6}, "frequency_below_which_heat_is_carried_cm-1": {"50%": 32, "90%": 65}, "percent_of_heat_by_frequency_cm-1": {"0 to 20": 24, "20 to 30": 21, "30 to 40": 22, "40 to 50": 12, "50 to 60": 7, "60 to 70": 7, "70 to 80": 2, "over 80": 4}, "percent_of_heat_by_branch": {"1": 25, "2": 19, "3": 21, "4": 7, "5": 6, "6": 3, "7 to 42": 20}, "modes_that_carry_the_most_heat": [{"branch": 3, "at": "q = (1/11, 0, 0)", "equivalent_wavevectors": 4, "frequency_cm-1": 16, "speed_km_per_s": 3.1, "lifetime_ps": 130, "percent_of_heat": 3.3}, {"branch": 3, "at": "q = (1/11, 0, 1/5)", "equivalent_wavevectors": 8, "frequency_cm-1": 25, "speed_km_per_s": 3.1, "lifetime_ps": 63, "percent_of_heat": 2.9}, {"branch": 1, "at": "q = (1/11, 0, 1/5)", "equivalent_wavevectors": 8, "frequency_cm-1": 11, "speed_km_per_s": 1.5, "lifetime_ps": 230, "percent_of_heat": 2.5}, {"branch": 1, "at": "q = (1/11, 0, 0)", "equivalent_wavevectors": 4, "frequency_cm-1": 10, "speed_km_per_s": 2.1, "lifetime_ps": 200, "percent_of_heat": 2.4}, {"branch": 3, "at": "q = (0, 0, 1/5)", "equivalent_wavevectors": 2, "frequency_cm-1": 16, "speed_km_per_s": 2.9, "lifetime_ps": 160, "percent_of_heat": 2.0}, {"branch": 2, "at": "q = (1/11, 0, 0)", "equivalent_wavevectors": 4, "frequency_cm-1": 12, "speed_km_per_s": 2.3, "lifetime_ps": 130, "percent_of_heat": 1.9}, {"branch": 3, "at": "q = (1/11, 1/11, 1/5)", "equivalent_wavevectors": 8, "frequency_cm-1": 32, "speed_km_per_s": 3.3, "lifetime_ps": 38, "percent_of_heat": 1.7}, {"branch": 3, "at": "q = (1/11, 1/11, 0)", "equivalent_wavevectors": 4, "frequency_cm-1": 27, "speed_km_per_s": 3.4, "lifetime_ps": 64, "percent_of_heat": 1.7}], "heat_capacity_weighted_anharmonic_linewidth_percent_of_frequency": 1.4, "cubic_forces_at_classical_thermal_displacements_percent_of_harmonic": 20, "four_phonon_percent_of_heat_carrying_phonons_scattering": 9, "tunnelling_percent_of_conductivity": 2}, "structure": {"cell": {"a": 5.932, "c": 12.141}, "sites": [["Cu", "1a", 0, 0, 0], ["In", "1b", 0.5, 0.5, 0.5], ["Ga", "4m", 0, 0.5, 0.2377], ["Te", "4n", 0.2207, 0.2207, 0.3743], ["Te", "4n", 0.2622, 0.2622, 0.8902]], "relaxed_in": "r²SCAN+rVV10", "starting_structure": "a calculated one, made by putting other elements into a structure from the Materials Project or the Crystallography Open Database and relaxing it with the learned potential PET-OMat"}, "ground_state": {"method": "r²SCAN+rVV10", "program": "dft", "energy_above_hull_meV_per_atom": 11, "magnetic_order": "none"}, "notes_on_the_results": {"notes": ["The conductivity would be 10% higher without four-phonon scattering, and 2% lower in the relaxation-time approximation.", "Our own correction for the longest sound waves, which phono3py's mesh samples poorly, gives 10% of the conductivity.", "The grains' walls are taken to scatter every phonon. The conductivity in grains includes 0.09 W/(m K) of tunnelling, which was calculated again with the walls' scattering added to the modes' widths. The values by axis within one grain include tunnelling.", "By the fitted force constants, the lowest optical mode at Γ is 41 cm⁻¹, moving the atoms mostly perpendicular to c, with 63% of its kinetic energy on Te (39% on Te1 and 25% on Te2), 18% on In and 12% on Ga; and the lowest mode of the waves that double the cell, at Z, is 25 cm⁻¹, moving the atoms mostly perpendicular to c, with 70% of its kinetic energy on Te (48% on Te2 and 21% on Te1) and 19% on Ga. Under 40 cm⁻¹ the fit can be off by tens of cm⁻¹, and can hide a weak instability. A mode can be low because its atoms are heavy, so these shares needn't show which atom is held most loosely.", "A separate calculation of its harmonic spectrum, by frozen waves, found no imaginary mode at its own wavevectors."]}, "run_times": {"this_property": ["Drawing of randomly displaced supercells: 1 s on 4 vCPUs (Intel Xeon).", "r²SCAN+rVV10 single point, 104 runs: from 8 s (56 atoms, 3 k-points) to 1.8 min (70 atoms, 2×2×2 k-mesh) on 16 vCPUs, summing to 53 min.", "r²SCAN DFPT permittivity and Born charges with their ground state (14 atoms, 100 k-points, further k-points of its own for the field's response): 2.4 min on 16 vCPUs (Intel Xeon).", "phono3py and FourPhonon, phonon Boltzmann transport with three-phonon scattering and randomly sampled four-phonon processes, after a fit of force constants to given forces (14 atoms, 605 three-phonon q-points): 3.2 min on 16 vCPUs (AMD EPYC).", "Together these used 16 vCPU-hours."]}}